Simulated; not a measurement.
{"title": "A matched pair for the selective deposition of P-doped Si: PH₂(tBu), with no inhibitor, on H-terminated SiGe and on SiO₂", "precursor": "PH₂(tBu) [(tert-butyl)phosphine]", "series": ["Selective deposition: PH₂(tBu) [(tert-butyl)phosphine], with no inhibitor, on two surfaces. The first is each member in turn, and the second is amorphous SiO₂ with 4.1 OH per nm²", "Selective deposition: each precursor, with no inhibitor, on two surfaces. The first is Si₀.₅Ge₀.₅(100)-(2×1), with one H on each dimer atom, and the second is amorphous SiO₂ with 4.1 OH per nm²"], "method": "Plane-wave PAW DFT, on periodic slabs. Learned potentials quenched any glass and proposed the poses and paths, and r²SCAN+rVV10 refined the lowest, so it gives the structures, bond lengths and charges. The other functionals' energies are single points on those structures, with hybrids only where the slab has a gap. A lower pose or path may exist, and only a few sorts of first reaction were searched.", "known_errors": "Such calculations failed our test of whether they predict a measured selectivity. A kinetic rule, which we fixed beforehand, turned their energies into a call of growth on one surface, on the other, or with no selectivity. It was right for 22 of 50 published cases (44%), where always saying “no selectivity” is right for 25. Of the 25 selective cases it got 6 and had 3 backwards, and it called 9 of the other 25 selective. Where all the functionals agreed it was right for 19 of 38. On 24 further cases it got 11, as does that same guess. This tests the slabs, the energies and that rule together, and says nothing of any one energy's accuracy. The simpler comparisons of rates that are given here weren't tested themselves, and neither they nor the methods' agreement should be read as a forecast of whether or where a film grows. Each surface is one small, ideal patch, which is taken to stay as it is. A rate is that of the most reactive site that was found, however scarce, so a face with few such sites can seem as reactive as one with many. Steps, grain boundaries, dirt, later reactions, the precursor's decomposition in the gas and the growth of nuclei are left out, so a ratio of first steps' rates isn't a film's selectivity. This method's transition states missed our check against measurements: r²SCAN+rVV10 put 18 of 19, mostly of small molecules on silicon and metals, lower against the gas than experiments do, and was off by 0.38 eV on average (76% of their mean size, or 3.7 decades in a rate at 250 °C), and rev-vdW-DF2 by 0.30 eV (59%). A second check judged r²SCAN+rVV10's mean errors by pass marks that we fixed beforehand. Its measurements are mostly of small molecules, and its desorptions mostly of weakly bound ones, near 200 K. The 55 free-energy barriers to desorption from metals were 22% off, mostly too high, which passes, but is no better than guessing one value for all (rev-vdW-DF2 was 30% off, mostly too low, and misses). Without Au and Ag r²SCAN+rVV10's error is 32%, which would miss. The 31 on bare oxides and graphite were 18% off, which passes (rev-vdW-DF2 was 29% off, and misses). The 20 prefactors of desorption were 1.5 decades off, mostly too high, which only just passes, but is no better than guessing one value for all. The 16 free-energy barriers to a first reaction on metals were 26% off, mostly too low, which misses (rev-vdW-DF2 was 26% off, mostly too low, and misses). The 14 free-energy barriers to a layer's decomposition on metals were 51% off, mostly too high, which misses, and is no better than guessing one value for all (rev-vdW-DF2 was 50% off, and misses). The worst was four times too high, in a perfect layer that left its fragments no free site, and 3 more layers gave no value. The 10 chances that a precursor reacts at a collision were 4.2 decades off, too high in 8, which misses, and is no better than guessing one value for all (rev-vdW-DF2 was 4.0 decades off, too high in 8, and misses). About half of those references are our estimates from the dose that saturates a face, whereas the calculation is for its best site. The 12 chances that H₂ or CH₄ reacts at a collision with a metal were 1.6 decades off, too high in 12, which passes (rev-vdW-DF2 was 1.0 decades off, too high in 10, and passes). The 43 full layers' densities were 27% off, which misses. On metals the outcome was right for 42 of 43 molecules that react on heating, and 18 of 27 that leave whole, which misses. Another 5 of its slowest cases hadn't ended. No rate was checked for a precursor of Mo, Ru or Hf, on a native oxide, or for any precursor on a layer. Our H-terminated SiGe(100) is taken to keep all its H, but a dimer's loss of H₂ costs only 1.7 eV on average in r²SCAN+rVV10. So a hot face has some bare dimers, whose reactions are left out, and can outweigh those that are given. The SiO₂ slab isn't in its lowest form. The values here count from the slab as it was prepared, unless they say otherwise.", "definitions": "Energies are electronic ones, in eV, with no zero-point term. A binding energy, a top and a reaction energy count from the surface and the molecule apart, and are negative where they lie lower. A reaction's top is its highest saddle, or what stands in for one, and its products may lie higher still. Its barrier is that top above the whole molecule's bound state, as it's given. No barrier was searched between that state and the gas or a path's start, so the desorption barrier is taken as the binding's size. A reaction's values are those of the site where its path was followed, and its product may lie lower at another. A table of the fastest reaction's rates takes each method's own fastest at each temperature. A star marks what is bound to the surface, and ·H a molecule or ligand that has taken up a hydrogen.", "rates": {"about": "Rates are by transition-state theory, from each named method's energies on r²SCAN+rVV10's structures, with a value for each temperature. The spread is the range of the methods' logarithms. rev-vdW-DF2 and optB88-vdW are close kin, so their agreement shows little. Gases are ideal, with their translation, rigid rotation, symmetry number and spin. Calculated vibrations are r²SCAN+rVV10's harmonic ones, of the whole molecule and of the surface's light atoms that it engages. A small imaginary one counts as real, and any under 50 cm⁻¹ is raised to that. Estimated vibrations come from a rule of ours, which turns a gas's rigid motions into soft vibrations and is fitted to calculated ones, so their prefactors are only typical ones. On 919 calculated states, most of them outside that fit, it misses the free energy's thermal part by 12% on average (about 13-fold in a rate at 280 °C), and by far more with bulky ligands, so it's shifted to match a like calculated state where there is one. Every site is taken to cover 0.2 nm², to match the calculated one, to ignore its neighbours and to trap each molecule that strikes it while it's empty. Desorption follows from that by detailed balance. “At once” marks a constant over kT/h, about 10¹³ s⁻¹, where this theory fails and no spread is given. A reaction's rate is how fast an unreacted site is converted for good, if that were its only reaction. A product can fall back until its by-product leaves, or until a further step uses it up, which is assumed to take a second. Only the time that a site spends unreacted is counted, so a rate can exceed that step's. The rate includes the wait for a molecule, so it can't exceed the collisions, and methods that all reach that limit may still differ on the barrier. Tunnelling, other conformers and a weakly bound molecule's free gliding are left out, so the spread isn't the whole error. These are single steps on an ideal face, and not rates of growth.", "celsius": [400, 500, 600], "pressures_Pa": {"precursor": 10}}, "surfaces": {"H-terminated SiGe": {"is": "Si₀.₅Ge₀.₅(100)-(2×1), with one H on each dimer atom", "note": "The alloy is one random arrangement, with each layer half Ge and every dimer Si–Ge, whereas Ge gathers at a real face.", "slab's_band_edges_from_the_vacuum_eV": {"r²SCAN+rVV10": {"highest_filled": -5.06, "lowest_empty": -3.38}, "HSE06-D3(BJ)": {"highest_filled": -5.27, "lowest_empty": -3.2}}}, "SiO₂": {"is": "amorphous SiO₂ with 4.1 OH per nm²", "note": "This is one patch of 1.5 nm² of one glass, whose sites differ from each other and from other patches'. It has strained small rings, and hollows about 5 Å deep.", "slab's_band_edges_from_the_vacuum_eV": {"r²SCAN+rVV10": {"highest_filled": -8.15, "lowest_empty": -1.93}, "HSE06-D3(BJ)": {"highest_filled": -9.09, "lowest_empty": -1.75}}}}, "precursor_on_the_clean_surfaces": {"H-terminated SiGe": {"cell": "1.22 nm², 80 atoms before the gas, 2×2 k-points and 510 eV", "whole_molecule": {"held_by": "no bond or hydrogen bond, going by distances", "shortest_distances_Å": {"its P to the face's H": 2.96}, "binding_energy_eV": {"r²SCAN+rVV10": -0.35, "rev-vdW-DF2": -0.35, "optB88-vdW": -0.47, "HSE06-D3(BJ)": -0.49, "ωB97M-V": -0.46, "spread": "0.14 eV (40%)"}, "vibrations": "calculated", "desorption": {"log10_rate_constant_per_second": {"r²SCAN+rVV10": ["at once", "at once", "at once"], "rev-vdW-DF2": ["at once", "at once", "at once"], "optB88-vdW": ["at once", "at once", "at once"], "HSE06-D3(BJ)": ["at once", "at once", "at once"], "ωB97M-V": ["at once", "at once", "at once"]}}}, "fastest_reaction_by_r²SCAN+rVV10_at_500_C": {"equation": "Si–H* + PH₂(tBu) → Si–PH(tBu)* + H₂", "sort": "exchange of its H with the face's Si–H", "lengths_at_its_top_Å": {"Si–H, parting": 1.86, "P–H, parting": 1.52, "H–H, forming": 1.28, "P–Si, forming": 2.3}, "barrier_eV": {"r²SCAN+rVV10": 1.81, "rev-vdW-DF2": 1.75, "optB88-vdW": 1.86, "HSE06-D3(BJ)": 1.83, "ωB97M-V": 2.28, "spread": "0.53 eV (29%)"}, "top_eV": {"r²SCAN+rVV10": 1.46, "rev-vdW-DF2": 1.41, "optB88-vdW": 1.39, "HSE06-D3(BJ)": 1.34, "ωB97M-V": 1.82, "spread": "0.48 eV (33%)"}, "reaction_energy_with_the_by_product_in_the_gas_eV": {"r²SCAN+rVV10": -0.37, "rev-vdW-DF2": -0.41, "optB88-vdW": -0.5, "HSE06-D3(BJ)": -0.49, "ωB97M-V": -0.34, "spread": "0.16 eV (43%)"}, "desorption_barrier_of_the_by_product_eV": "The products lie under 0.1 eV higher apart than where the path ended, which may be a strained state.", "vibrations": "calculated and estimated"}, "other_reactions": [{"equation": "PH₂(tBu) → PH(tBu)* + H*", "r²SCAN+rVV10": {"top_eV": 0.51, "reaction_energy_eV": -0.43}, "notes_on_the_results": {"doubts": ["At 500 °C its product mostly falls back."]}}, {"equation": "PH₂(tBu) → PH₂* + tBu*, opening one of the face's Si–Ge bonds", "doubts": ["Some of these results are doubtful; see the notes after them."], "r²SCAN+rVV10": {"top_eV": 1.73, "reaction_energy_eV": -0.18}, "notes_on_the_results": {"doubts": ["At 500 °C its product mostly falls back.", "Another proposed path, which might be lower, came to nothing in DFT.", "Its reaction energy is that of a lower form of the product, to which no way was calculated."]}}, {"equation": "Ge–H* + PH₂(tBu) → Ge–PH₂* + isobutane", "doubts": ["Some of these results are doubtful; see the notes after them."], "r²SCAN+rVV10": {"top_eV": 2.58, "reaction_energy_with_the_by_product_in_the_gas_eV": -0.81}, "notes_on_the_results": {"doubts": ["Another proposed path, which might be lower, came to nothing in DFT."]}}]}, "SiO₂": {"cell": "1.45 nm², 101 atoms before the gas, 1×1 k-points and 540 eV", "whole_molecule": {"held_by": "1 hydrogen bond between its P and the face's H", "shortest_distances_Å": {"its P to the face's H": 2.24}, "bader_charge_of_the_bound_molecule_e": 0.1, "binding_energy_eV": {"r²SCAN+rVV10": -0.85, "rev-vdW-DF2": -0.81, "optB88-vdW": -1.03, "HSE06-D3(BJ)": -0.98, "ωB97M-V": -0.84, "spread": "0.22 eV (26%)"}, "vibrations": "calculated", "desorption": {"log10_rate_constant_per_second": {"r²SCAN+rVV10": [11.2, 11.9, 12.4], "rev-vdW-DF2": [11.5, 12.1, 12.6], "optB88-vdW": [9.8, 10.7, 11.3], "HSE06-D3(BJ)": [10.2, 11.0, 11.6], "ωB97M-V": [11.3, 11.9, 12.4], "spread": [1.7, 1.4, 1.3]}}}, "fastest_reaction_by_r²SCAN+rVV10_at_500_C": {"equation": "O–H* + PH₂(tBu) → O–PH(tBu)* + H₂", "sort": "exchange of its H with the face's O–H", "lengths_at_its_top_Å": {"O–H, parting": 1.17, "P–H, parting": 1.74, "H–H, forming": 1.06, "P–O, forming": 2.0}, "barrier_eV": {"r²SCAN+rVV10": 2.81, "rev-vdW-DF2": 2.65, "optB88-vdW": 2.74, "HSE06-D3(BJ)": 2.92, "ωB97M-V": 3.02, "spread": "0.37 eV (13%)"}, "top_eV": {"r²SCAN+rVV10": 1.96, "rev-vdW-DF2": 1.84, "optB88-vdW": 1.7, "HSE06-D3(BJ)": 1.94, "ωB97M-V": 2.18, "spread": "0.48 eV (24%)"}, "reaction_energy_with_the_by_product_in_the_gas_eV": {"r²SCAN+rVV10": -0.39, "rev-vdW-DF2": -0.42, "optB88-vdW": -0.6, "HSE06-D3(BJ)": -0.42, "ωB97M-V": -0.38, "spread": "0.22 eV (56%)"}, "desorption_barrier_of_the_by_product_eV": {"r²SCAN+rVV10": 0.07, "rev-vdW-DF2": 0.05, "optB88-vdW": 0.08, "HSE06-D3(BJ)": 0.07, "ωB97M-V": 0.07, "spread": "0.03 eV"}, "vibrations": "calculated and estimated"}, "other_reactions": [{"equation": "O–H* + PH₂(tBu) → O–PH₂* + isobutane", "r²SCAN+rVV10": {"reaction_energy_with_the_by_product_in_the_gas_eV": -0.38}, "notes_on_the_results": {"doubts": ["No path was found."]}}, {"equation": "PH₂(tBu) → C₄H₁₀P* + H*, by P–H scission, with the H going to the face's O, opening one of the face's Si–O bonds", "doubts": ["Some of these results are doubtful; see the notes after them."], "r²SCAN+rVV10": {"top_eV": 1.64, "reaction_energy_eV": 0.43}, "notes_on_the_results": {"doubts": ["At 500 °C its product mostly falls back.", "Another proposed path, which might be lower, came to nothing in DFT.", "A path with a saddle 0.29 eV lower was passed over, for its poorer product or its other stages."]}}]}}, "comparison": {"about": "These are calculated steps on ideal slabs, and no forecast of whether or where a film grows, even where the methods agree. A rule that we built on such steps called 22 of 50 published cases of selective deposition rightly (44%), where always saying “no selectivity” gets 25. What follows comes from the same states as the rates above. The precursor's uptake is how often an empty site gains it for at least a second. Where the bound molecule stays that long, every collision is assumed to count, less any that a calculated saddle before that state turns back. Otherwise it's the collisions times the chance of its likeliest reaction that leaves its central atom there. It has a range where a product can fall back or carry that atom off, or where the whole molecule, if it ignored its neighbours, would fill most sites but leaves within a second, as the further step that uses that state up takes a second or no time. Where r²SCAN+rVV10 has a by-product leave within that second, its calculated exit is the further step, and gives no range.", "log10_of_the_precursor's_uptake_on_H-terminated SiGe_over_that_on_SiO₂": {"r²SCAN+rVV10": ["3.9 to 12.0", "3.1 to 10.6", "2.9 to 9.5"], "rev-vdW-DF2": ["3.1 to 11.4", "2.9 to 10.1", "2.7 to 9.1"], "optB88-vdW": ["3.6 to 11.2", "2.5 to 9.9", "3.3 to 8.9"], "HSE06-D3(BJ)": ["4.4 to 12.9", "3.4 to 11.4", "3.1 to 10.2"], "ωB97M-V": ["6.2 to 12.0", "3.9 to 10.6", "2.1 to 9.5"], "spread": [3.1, 1.5, 1.3]}, "at_500_C": "By r²SCAN+rVV10, on H-terminated SiGe the precursor is taken up by reacting (Si–H* + PH₂(tBu) → Si–PH(tBu)* + H₂), at about 10^-9 s⁻¹, or at about 10^-4 s⁻¹ if the product of another path (PH₂(tBu) → PH(tBu)* + H*), which can fall back, is used up at once. On H-terminated SiGe every H is taken to stay, but some may leave as H₂ at this temperature, and the uptake at the freed atoms, which is left out, could be far faster and so overturn any lead of the other face's. On SiO₂ the precursor is taken up by reacting (O–H* + PH₂(tBu) → O–PH(tBu)* + H₂), at under 10^-10 s⁻¹. On SiO₂ a reaction whose path wasn't found could be faster. Its calculated uptake is at least tenfold faster on H-terminated SiGe by all 5 methods. It's under 10^-4 s⁻¹ on both by ωB97M-V."}, "run_times": {"about": "Measured hours of all the calculations that this pair draws on, most of which other records share. A card is a GPU.", "programs": ["dft", "dft", "PET-MAD-S 1.6.0", "simple-dftd3 1.7"], "r²SCAN+rVV10": {"core_hours": 264.47}, "rev-vdW-DF2": {"core_hours": 14.53}, "optB88-vdW": {"core_hours": 20.76}, "HSE06-D3(BJ)": {"core_hours": 84.01}, "ωB97M-V": {"core_hours": 266.5, "card_hours": 0.01}, "searches, and other runs": {"core_hours": 352.68, "card_hours": 0.31}}}